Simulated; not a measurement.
{"formula": "SrMn2As2", "space_group": "P-3m1", "property": "sound speeds, the Debye temperature, and rough estimates of the thermal conductivity", "method": {"name": "Christoffel's equation for sound, starting from the crystal as relaxed in vdW-DF2", "program": "VASP 6.6.1", "run_in": "vdW-DF2", "by_quantity": ["Debye temperature, longitudinal speed of sound, transverse speed of sound: vdW-DF2, from the elastic constants"], "in_general": "The elastic constants, from strained cells in the ground state's own method, give the speeds and the Debye temperature. Cahill's model gives the conductivity of a glass, and Slack's formula a rough one for the crystal, with no scattering calculated and the anharmonicity guessed from Poisson's ratio. In our test on 51 measured crystals, with r²SCAN's elastic constants, Slack's was typically off by a factor of 2.6, either way. The ground state's own program gives the stresses. Our own scripts fit the elastic constants to them, and apply the published formulas."}, "structure": {"cell": {"a": 4.359, "c": 7.409}, "sites": [["Sr", "1a", 0, 0, 0], ["Mn", "2d", "1/3", "2/3", 0.3898], ["As", "2d", "1/3", "2/3", 0.7276]], "relaxed_in": "vdW-DF2", "starting_structure": "a calculated one from the Materials Project"}, "values": {"longitudinal_sound_speed_of_a_polycrystal_in_km/s": 4.24, "shear_sound_speed_of_a_polycrystal_in_km/s": 2.51, "Debye_mean_of_the_sound_speeds_in_km/s": 2.77, "highest_sound_speed_in_any_direction_in_km/s": 4.49, "lowest_sound_speed_in_any_direction_in_km/s": 2.19, "acoustic_impedance_of_a_polycrystal_in_MRayl": 20.1, "Debye_temperature_from_the_elastic_constants_in_K": 284, "least_lattice_thermal_conductivity_at_300_K_by_Cahill's_model_in_W/(m_K)": 0.58, "lattice_thermal_conductivity_at_300_K_by_Slack's_formula_in_W/(m_K)": 8.5}, "notes_on_the_results": {"notes": ["Sound, from the elastic constants by VASP's vdW-DF2: in a polycrystal 4.24 km/s lengthwise and 2.51 in shear, from a bulk modulus of 45.6 GPa, a shear modulus of 29.7 GPa and a density of 4.73 g/cm³. Its acoustic impedance is 20.1 MRayl.", "The three waves' speeds in km/s are 4.21, 2.79 and 2.19 along a; 4.49, 2.50 and 2.50 along c. Over all directions they range from 2.19 to 4.49.", "Debye temperature: 284 K, from a mean speed of 2.77 km/s, which is over the single crystal's directions and weights the slowest waves most.", "Cahill's model gives 0.58 W/(m K) at 300 K for the conductivity that its lattice would have as a glass, which is roughly the least that it could have.", "Slack's formula gives 8.5 W/(m K) at 300 K, for 5 atoms in the primitive cell and a Grüneisen parameter of 1.42, which is only guessed from Poisson's ratio, 0.23. No scattering of phonons was calculated."]}, "run_times": {"this_calculation": ["The learned potential PET-OMat, finite-difference Hessian to precondition DFT's relaxation, 5 runs (5 atoms): 11 to 12 s each on 4 vCPUs (AMD EPYC), summing to 58 s.", "VASP, vdW-DF2 relaxation in a fixed cell for the elastic constants, 5 runs (5 atoms, 2,304 k-points, spin-polarised): from 12 min (2 steps) to 73 min (4 steps) on 16 vCPUs, summing to 4.0 h.", "Together these used 65 vCPU-hours."]}}